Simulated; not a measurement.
{"formula": "Tl2Y2ZrSe6", "space_group": "C2/m", "property": "relaxed structure and formation energy", "method": {"name": "r²SCAN+rVV10", "program": "our DFT code"}, "notes": ["A learned potential took the relaxation's first steps, and DFT finished it. No distortion of lower symmetry was looked for, except any that an order of spins or orbitals brings, so the crystal may be unstable against one.", "The values with spin–orbit coupling rest on a further run, with no atom moved. All the others leave it out. In our tests on six compounds, our DFT code and VASP differed by 0.01 eV per atom on average in the coupling's effect on the formation energy.", "The hull is built from a list of measured and predicted phases of these elements, in the same method. Most of those were relaxed by a learned potential and then loosely by DFT, which in a few left the potential's cell as it was.", "In our tests the cohesive energies of 22 transition metals missed by 0.4 eV per atom on average, and a compound carries its elements' errors in proportion.", "Without spin–orbit coupling, which lowers free atoms of Tl, Pb, Bi and Po, the cohesive energy is too high.", "A label such as Se1 counts that element's sites, in the structure's order.", "Our list of phases has no other structure of this formula, so none was compared.", "Without spin–orbit coupling, a narrow gap in r²SCAN+rVV10 of a compound of Sb, Te, Hg or Tl can be too wide as well as too narrow."], "values": {"formation_energy_eV_per_atom": -1.579, "energy_above_hull_meV_per_atom": 18, "cohesive_energy_eV_per_atom": 4.81, "band_gap_eV": 1.17, "gap_is_direct": false, "least_direct_gap_eV": 1.71, "density_g_per_cm3": 5.89, "volume_Å3_per_atom": 29.5, "magnetic_order": "none", "formation_energy_with_spin_orbit_eV_per_atom": -1.551, "band_gap_with_spin_orbit_eV": 1.12, "least_direct_gap_with_spin_orbit_eV": 1.64, "dimensions_of_bonding": 3, "is_polar": false, "nearest_neighbours_Å": {"Zr–Se": 2.71, "Y–Se": 2.85, "Tl–Se": 3.23}, "neighbours": {"Tl": "6 Se (2 at 3.23, 2 at 3.25 and 2 at 3.30 Å) [TlSe₆ octahedron, angles 73 to 105°]", "Y": "6 Se (4 at 2.85 and 2 at 2.86 Å) [YSe₆ octahedron, angles 85 to 93°]", "Zr": "6 Se (4 at 2.71 and 2 at 2.72 Å) [ZrSe₆ octahedron]", "Se1": "1 Zr at 2.72 Å, 2 Y at 2.86 Å and 2 Tl at 3.23 Å", "Se2": "1 Zr at 2.71 Å, 2 Y at 2.85 Å and 2 Tl at 3.25 and 3.30 Å"}, "shortest_distances_of_other_pairs_Å": {"Tl–Tl": 3.99}, "lowest_mixture_of_other_formulas": [{"formula": "TlYSe2", "space_group": "R-3m", "share_of_atoms": 0.727, "formation_energy_eV_per_atom": -1.608, "structure_is_from": "the Materials Project"}, {"formula": "ZrSe2", "space_group": "P-3m1", "share_of_atoms": 0.273, "formation_energy_eV_per_atom": -1.57, "structure_is_from": "the Materials Project"}], "energy_above_that_mixture_meV_per_atom": 18}, "structure": {"cell": {"a": 6.987, "b": 12.072, "c": 8.06, "beta": 107.29}, "sites": [["Tl", "4g", 0, 0.1699, 0], ["Y", "4h", 0, 0.3326, 0.5], ["Zr", "2c", 0, 0, 0.5], ["Se", "4i", 0.2482, 0, 0.2957], ["Se", "8j", 0.2299, 0.1581, 0.7036]], "relaxed_in": "r²SCAN+rVV10", "before_relaxation": {"source": "a calculated one from the Alexandria database", "space_group": "C2/m", "cell": {"a": 7.05, "b": 12.164, "c": 8.201, "beta": 107.09}, "sites": [["Tl", "4g", 0, 0.1694, 0], ["Y", "4h", 0, 0.3325, 0.5], ["Zr", "2c", 0, 0, 0.5], ["Se", "4i", 0.2484, 0, 0.2982], ["Se", "8j", 0.2288, 0.1585, 0.7015]]}}, "notes_on_the_results": {"notes": ["Through its 6 Se, Tl shares edges with 3 Tl, 4 Y and 2 Zr, and corners with 4 Y and 2 Zr. Through its 6 Se, Y shares edges with 4 Tl, 3 Y and 3 Zr, and corners with 4 Tl. Through its 6 Se, Zr shares edges with 4 Tl and 6 Y, and corners with 4 Tl.", "The formation energy is relative to hcp Tl, hcp Y (ferromagnetic in r²SCAN+rVV10, unlike the real metal; the moments lower that metal by about 40 meV per Y atom), ω-Zr (lower in r²SCAN+rVV10 than its usual form) and trigonal Se.", "No moments survive from a start with parallel spins.", "The band gap is indirect, from the zone-boundary point k = (0, 0, 0.5) to the zone-boundary point k = (0, 1, 0). The least direct gap lies at the zone-boundary point k = (0, 0, 0.5). Here k is in the reciprocal axes of the conventional cell."], "on_the_method": {"known_error": "On compounds with a large volume per atom in our tests, it missed measured formation enthalpies by 0.06 eV per atom and volumes by 1.7% on average. Its competing phases and elements may have used any of our builds. Put on one zero, their energies agreed within 0.13 meV per atom in nine of ten, but about one magnetic run in fifty ended in another state."}}, "run_times": {"relaxation_and_ground_state": ["The learned potential PET-MAD, first guess at the structure, which DFT may not use (11 atoms): 12 s on 4 vCPUs (AMD EPYC).", "Our DFT code, r²SCAN+rVV10 single point, 2 runs (11 atoms): 7 s (3×3×3 k-mesh) and 22 s (30 k-points, spin-polarised) on 4 vCPUs (Intel Xeon).", "Our DFT code, r²SCAN+rVV10 relaxation, 2 runs (11 atoms): 9 s (108 k-points, 2 steps) and 11 s (30 k-points, 6 steps) on 16 vCPUs (Intel Xeon).", "Our DFT code, r²SCAN+rVV10 single point with band energies (11 atoms, 30 k-points, bands at 77 k-points): 15 s on 16 vCPUs (Intel Xeon).", "Our DFT code, r²SCAN+rVV10 single point with band energies, 2 runs (11 atoms, 30 k-points): 11 s (bands at 20 k-points) and 14 s (bands at 10 k-points) on 4 vCPUs (Intel Xeon).", "Our DFT code, r²SCAN+rVV10+SOC single point with band energies (11 atoms, 3×3×3 k-mesh, bands at 10 k-points): 17 s on 16 vCPUs (Intel Xeon).", "Together these used 18 vCPU-minutes."]}}